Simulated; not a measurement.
{"formula": "Ni2MnSe6", "space_group": "C2/m", "property": "magnetic ground state among collinear orders", "method": {"name": "r²SCAN+rVV10", "program": "dft", "known_error": "On metals of V to Ni other than oxides and halides in our tests, it told rightly whether a magnet has a net moment or is an antiferromagnet in 82 of 96, made strong magnets' net moments 14% too large on average, and gave moments to 13 of 22 that have no magnetic order. Its competing phases and elements may have used any of our builds. Put on one zero, their energies agreed within 0.13 meV per atom in nine of ten, but about one magnetic run in fifty ended in another state."}, "notes": ["The moments are spins alone, and a site's is that within a sphere whose radius is about 0.4 of its atom's shortest bond.", "A label such as Se2 counts that element's sites, in the structure's order.", "The polarisation is averaged over about 0.1 eV.", "Moments that are too large can reverse the polarisation's sign, as they do in iron.", "In our tests, without rVV10, r²SCAN made most magnetic metals' net moments too large, a few by over half. A weak moment can be several times too large, and even a large one may not be real.", "Without a U, r²SCAN+rVV10 can turn an insulating sulfide or selenide with moments into a metal, as r²SCAN did GaV₄S₈ in our tests, though most such metals had no gap in HSE06 either."], "caution": "Some of these results are doubtful; see the notes after them.", "values": {"magnetic_order": "ferromagnetic", "kind_of_order_is_decided_in_this_method": false, "net_moment_μB_per_formula_unit": 3.2, "magnetisation_T": 0.21, "site_moments_μB": {"Ni": 0.11, "Mn": 3.23, "Se2": -0.07, "Se3": -0.11}, "spin_polarisation_at_fermi_level_percent": 55, "list_of_orders": [{"order": "parallel spins", "energy_meV_per_magnetic_atom": 0}, {"order": "spins opposed in none of the Mn–Mn pairs at 3.51 Å, all at 5.96 Å and all at 9.26 Å", "energy_meV_per_magnetic_atom": 1.0}, {"order": "spins opposed in none of the Mn–Mn pairs at 3.51 Å, none at 5.96 Å and all at 9.26 Å", "energy_meV_per_magnetic_atom": 13.8}, {"order": "spins opposed in half of the Mn–Mn pairs at 3.51 Å, 3/4 at 5.96 Å and 1/4 at 9.26 Å", "energy_meV_per_magnetic_atom": 18.4}, {"order": "spins opposed in all of the Mn–Mn pairs at 3.51 Å, half at 5.96 Å and half at 9.26 Å", "energy_meV_per_magnetic_atom": 24}]}, "structure": {"cell": {"a": 11.382, "b": 3.516, "c": 11.525, "beta": 128.93}, "sites": [["Ni", "4i", 0.3326, 0, 0.6658], ["Mn", "2a", 0, 0, 0], ["Se", "4i", 0.1004, 0, 0.4208], ["Se", "4i", 0.2449, 0, 0.255], ["Se", "4i", 0.4239, 0, 0.091]], "relaxed_in": "r²SCAN+rVV10", "starting_structure": "a calculated one from the Alexandria database"}, "ground_state": {"method": "r²SCAN+rVV10", "program": "dft", "energy_above_hull_meV_per_atom": 35}, "notes_on_the_results": {"notes": ["By their coarse meshes of k-points, the list's energies can be several meV off.", "The magnetic order is undecided, since the lowest states are too close to rank with confidence. One of them has opposed spins and no net moment, and the values are for another.", "No state is clearly lower than this one, of those found from 17 collinear starts. The list's distances and energies, per Mn, are from rougher runs with fewer k-points, on the structure relaxed from parallel spins. With the two compared states relaxed and with the full k-points, the best other state lies 0.5 meV per Mn lower. That is so slight that parallel spins are shown by convention. The list leaves out further states, from +19.1 up."]}}